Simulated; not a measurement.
{"formula": "Ag2GaBS4", "space_group": "I-4", "property": "point defect", "of": {"defect": "Si on Ga's site"}, "method": {"name": "r²SCAN supercell at one k-point, searched from several starting structures in PBEsol, corrected for its size, and set against HSE06's band edges", "program": "VASP 6.6.1, with our DFT code for the band edges and the permittivity, and pydefect 0.10.1 for the correction", "known_error": "Twenty donors' levels were 0.15 eV from measured ones on average, but the seven deeper than 0.1 eV were 0.4 off and the worst 1.4; formation energies were 0.5 eV off for Schottky and Frenkel pairs, nearly all in halides, and a like calculation of neutral oxygen vacancies was 0.8 eV off."}, "notes": ["Charges from +1 to −1 were calculated, in a supercell of 48 atoms whose images lie 10.1 Å apart. There, at one mean-value k-point, away from Γ, VASP relaxed ten defect structures with PBEsol, and then, with r²SCAN, the best at each charge that the defect held. A relaxation stops, often at its first step in the second functional, once it is predicted to gain under 4 meV more in the first or 8 meV in the second, and that gain is counted. One that runs out of steps may have up to 50 meV left. The size correction (after Kumagai and Oba) uses a static permittivity of 9.0 to 9.5 by axis.", "The remaining notes are on the crystal's structure and ground state.", "r²SCAN puts Cu's and Ag's filled d levels too high, so such a compound's gap is typically 0.6 to 1.1 eV too narrow, and can close."], "caution": "Some of these results are doubtful; see the notes after them.", "values": {"host_band_gap_eV": 2.82, "stable_charges": [1, -1], "transition_levels": [{"charges": "+1/-1", "above_valence_band_eV": 2.04, "below_conduction_band_eV": 0.78}], "formation_energy_with_fermi_level_at_valence_band_top_eV": {"+1": -0.32, "0": 2.17, "-1": 3.76}, "formation_energy_with_fermi_level_in_mid_gap_eV": 1.09, "growth_for_these_energies": {"favours_the_defect": "most", "chemical_potentials_from_elements_at_0_K_eV": {"Si": -1.59, "Ga": -1.59}, "in_equilibrium_with": ["the phases into which the crystal would decompose, in its place", "elemental Ag", "solid AgBS₂ (structure by analogy)", "solid AgGaS₂ from the Materials Project", "solid B₂S₃ from our own calculations", "solid Ag₈SiS₆ from the Materials Project"]}, "capture_of_a_carrier": {"charge_before": -1, "captures": "hole", "zero_phonon_line_eV": 1.59, "relaxation_energy_eV": 0.49, "mean_phonon_energy_meV": null, "huang_rhys_factor": null, "classical_barrier_to_nonradiative_capture_eV": null, "emission_peak_if_radiative_eV": 1.1, "emission_width_at_300_K_eV": 0.39}}, "structure": {"cell": {"a": 5.611, "c": 9.543}, "sites": [["Ag", "2a", 0, 0, 0], ["Ag", "2c", 0, 0.5, 0.25], ["Ga", "2b", 0, 0, 0.5], ["B", "2d", 0, 0.5, 0.75], ["S", "8g", 0.1853, 0.2802, 0.637]], "relaxed_in": "r²SCAN", "starting_structure": "a calculated one from the Alexandria database"}, "ground_state": {"method": "r²SCAN", "program": "our DFT code", "energy_above_hull_meV_per_atom": 20, "magnetic_order": "none"}, "notes_on_the_results": {"notes": ["Aligned by the mean electrostatic potential, HSE06's valence-band top lies 0.51 eV below r²SCAN's, and its conduction-band bottom 0.21 eV above r²SCAN's, whose gap is 2.09 eV with the supercell's settings. Unless it is said below, a deep level stays put while those edges move, so its depth changes by that edge's shift.", "The level (+1/−1) takes more than one electron at once (negative U), and there the charge 0 lies 0.45 eV higher.", "At a charge of +1, it has 4 S at 2.16 Å, where Ga had 4 S at 2.29 Å. At a charge of −1, it has 3 S at 2.18 to 2.29 Å and 1 Ag at 2.41 Å, where Ga had 4 S at 2.29 Å (of which 1 S is now 3.70 Å away), and lies 1.5 Å off the site, and one S atom has moved 0.8 Å off its site.", "These energies put the crystal 20 meV per atom above its competing phases of other formulas, which is within the functional's error, so it is taken as level with them, which narrows the chemical potentials' range or fixes them.", "At a charge of −1 the defect can capture a hole from the valence-band top, which frees 1.59 eV. The atoms then rearrange, by 14.6 amu^½ Å in mass-weighted distance, and give 0.49 eV to phonons, so the emission peaks at 1.10 eV. Of that relaxation, 0.08 eV is the correction for the cell's size, mostly for the ions' polarisation beyond it. The motion and its forces are only those within the cell. An atom moves by 1.5 Å or more, so that distance is too long if a like site lies nearer. By the forces that set off that motion, the phonons' mean energy is 24 meV, and so the Huang–Rhys factor is 21. That makes the band 0.25 eV wide at half its height in the cold, and 0.39 eV at 300 K. The two states' parabolas cross 0.62 eV up, which is the classical barrier to capture without light. Any error in HSE06's gap passes into these energies. This capture is at the level (0/−1), 1.59 eV above the valence-band top and 1.23 eV below the conduction-band bottom. That isn't among the levels above, since the state at a charge of 0 misses being stable by 0.45 eV where it comes nearest. In that state, with one unpaired electron and 77% of the atoms' spin on one Si, two S and one B, it has 4 S at 2.23 to 2.31 Å, where Ga had 4 S at 2.29 Å, and lies 0.3 Å off the site. One pair of parabolas doesn't describe so long a move, so the phonons' energy, the Huang–Rhys factor and the barrier can't be trusted. In our tests in GaN, this method's emission peaks were 0.15 to 0.9 eV too low.", "These further numbers aren't settled. At a charge of 0 the search for a trapped electron found one that is bound by 0.35 eV, but only 24% of it lies on its leading atom. The distortion that traps the electron costs 1.09 eV, so that its light would peak at 1.38 eV.", "With the Fermi level less than 0.32 eV above the valence-band top its energy is below zero, so it would form until it had pushed the Fermi level back.", "Only the nearest neighbours are listed, so longer bonds may be left out. HSE06 often makes so wide a gap too narrow, by a few tenths of an eV or, in the widest, by over 2 eV, so levels may lie further from one edge or both than is given, and one just inside the true gap may be missed. The edges' error also passes into the formation energies of charged states, and of those with a shallow or localised carrier."]}, "run_times": {"this_property": ["Our DFT code, r²SCAN single point (8 atoms, 4×4×4 k-mesh): 8 s on 4 vCPUs (AMD EPYC).", "Our DFT code, HSE06 single point with band energies (8 atoms, 4×4×4 k-mesh, bands at 1 k-point): 25 s on 16 vCPUs (AMD EPYC).", "Our DFT code, r²SCAN single point with band energies (8 atoms, 5×5×5 k-mesh, bands at 4 k-points): 7 s on 4 vCPUs (AMD EPYC).", "Our DFT code, r²SCAN DFPT Γ-point phonons, permittivity and Born charges with their ground state (8 atoms, 5×5×5 k-mesh, further k-points of its own for the field's response): 21 s on 16 vCPUs (AMD EPYC).", "pydefect, finite-size charge corrections, 17 runs: 2 to 3 s each on 4 vCPUs (Intel Xeon), summing to 35 s.", "Its runs, timed or not, include those on the perfect crystal, and any on an element, but not those behind its hull of competing phases."]}}